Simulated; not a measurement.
{"formula": "Ag3AsS3", "space_group": "R3c", "property": "Seebeck coefficient against doping and temperature", "of": {"carriers": "holes"}, "method": {"name": "Boltzmann equation at a constant relaxation time, on r²SCAN's bands with spin–orbit coupling", "program": "The DFT code and BoltzTraP2 26.3.1", "known_error": "In our only tests with gaps over 1 eV in r²SCAN, on three oxides and TiCoSb, whose gaps reach 2.2 eV, it fell short of all 14 measured coefficients, typically by a third."}, "notes": ["BoltzTraP2 interpolated the bands from 130 k-points that symmetry leaves distinct, and misses further points near the edges by about 4 meV.", "Each mass is that of one parabolic band with as many holes and the same conductivity or Seebeck coefficient.", "The values without an axis are for grains of all orientations side by side.", "While one sign of carrier conducts, the coefficient depends on how the relaxation time changes with energy, and not on its length. The second set of values has scattering in proportion to the density of states, which in doped crystals missed measurements by more, nearly always falling short, and sometimes had the wrong sign.", "The highest power factor is sought among the dopings of 10¹⁷ to 10²¹ per cm³ that give the coefficient the carriers' own sign, and leave the Fermi level within 0.5 eV of the gap.", "Doping only moves the Fermi level in the static crystal's bands, which is crude at 10²¹ per cm³. Phonon drag and polarons are left out, and whether the crystal can be so doped or so heated isn't calculated.", "The remaining notes are on the crystal's structure and ground state.", "r²SCAN puts Cu's and Ag's filled d levels too high, so such a compound's gap is typically 0.6 to 1.1 eV too narrow, and can close."], "caution": "Some of these results are doubtful; see the notes after them.", "structure": {"cell": {"a": 10.733, "c": 9.138}, "sites": [["Ag", "18b", -0.0374, 0.3757, 0], ["As", "6a", 0, 0, 0.3829], ["S", "18b", 0.1159, 0.2155, 0.5026]], "relaxed_in": "r²SCAN", "starting_structure": "a calculated one from the Materials Project"}, "values": {"net_doping_per_cm3": [1e+18, 1e+19, 1e+20, 1e+21], "seebeck_coefficient_microvolt_per_K": {"300 K": [427, 234, 80, null], "600 K": [518, 322, 143, 36], "900 K": [572, 376, 190, 52]}, "seebeck_coefficient_with_scattering_by_density_of_states_microvolt_per_K": {"300 K": [376, 188, 49, null], "600 K": [465, 270, 98, 8], "900 K": [517, 320, 138, 10]}, "seebeck_coefficient_by_axis_microvolt_per_K": {"a": {"300 K": [427, 235, 80, null], "600 K": [518, 322, 144, 37], "900 K": [573, 377, 190, 52]}, "c": {"300 K": [424, 232, 79, null], "600 K": [515, 319, 141, 35], "900 K": [568, 373, 187, 51]}}, "conductivity_over_relaxation_time_1e18_per_ohm_m_s": {"300 K": [0.049, 0.49, 4.7, null], "600 K": [0.047, 0.47, 4.5, 35], "900 K": [0.045, 0.44, 4.3, 33]}, "conductivity_over_relaxation_time_by_axis_1e18_per_ohm_m_s": {"a": {"300 K": [0.061, 0.61, 5.8, null], "600 K": [0.058, 0.58, 5.6, 45], "900 K": [0.056, 0.55, 5.3, 41]}, "c": {"300 K": [0.026, 0.26, 2.4, null], "600 K": [0.024, 0.24, 2.3, 17], "900 K": [0.023, 0.23, 2.2, 16]}}, "undoped_seebeck_coefficient_microvolt_per_K": {"900 K": 7}, "undoped_seebeck_coefficient_with_scattering_by_density_of_states_microvolt_per_K": {"900 K": 537}, "undoped_seebeck_coefficient_by_axis_microvolt_per_K": {"a": {"900 K": 113}, "c": {"900 K": -318}}, "undoped_conductivity_over_relaxation_time_1e18_per_ohm_m_s": {"900 K": 0.0021}, "undoped_conductivity_over_relaxation_time_by_axis_1e18_per_ohm_m_s": {"a": {"900 K": 0.0023}, "c": {"900 K": 0.0015}}, "undoped_carriers_of_each_sign_per_cm3": {"900 K": 2.5e+16}, "fermi_level_below_the_valence_band_top_eV": {"300 K": [-0.06, 0.0, 0.12, null], "600 K": [-0.18, -0.06, 0.1, 0.5], "900 K": [-0.32, -0.14, 0.07, 0.48]}, "conductivity_mass_in_electron_masses": {"300 K": [0.57, 0.57, 0.6, null], "600 K": [0.6, 0.6, 0.63, 0.8], "900 K": [0.63, 0.63, 0.66, 0.86]}, "seebeck_mass_in_electron_masses": {"300 K": [0.59, 0.6, 0.6, null], "600 K": [0.6, 0.6, 0.62, 0.61], "900 K": [0.62, 0.62, 0.63, 0.58]}, "highest_power_factor_over_relaxation_time_1e10_W_per_m_K2_s": {"300 K": 3.4, "600 K": 9.2, "900 K": 17}, "doping_at_that_power_factor_per_cm3": {"300 K": 4e+19, "600 K": 1e+20, "900 K": 2e+20}, "seebeck_coefficient_at_that_power_factor_microvolt_per_K": {"300 K": 138, "600 K": 131, "900 K": 134}, "gap_of_these_bands_eV": 1.33}, "ground_state": {"method": "r²SCAN", "program": "dft", "energy_above_hull_meV_per_atom": 0, "magnetic_order": "none"}, "notes_on_the_results": {"notes": ["The bands have a gap of 1.33 eV, against a gap of 1.34 eV without spin–orbit coupling.", "Within 0.3 eV of their top, the valence bands have maxima at Γ (one valley).", "The undoped values hang on the gap, and the coefficient above all on the assumption that electrons and holes have the same relaxation time. At 900 K they hold only for a perfect crystal, since a real one's defects can outnumber so few carriers. At 300 and 600 K the gap is too wide for the sums to give them.", "A null Seebeck coefficient at one doping is where the Fermi level would lie over 0.5 eV beyond the gap, which wasn't calculated.", "The remaining notes are on the crystal's structure and ground state.", "The crystal's relaxation moved far from the starting structure."]}, "run_times": {"this_property": ["r²SCAN+SOC single point with band energies, 3 runs (14 atoms, 54 k-points): from 26 s (bands at 24 k-points) to 67 s (bands at 101 k-points) on 16 vCPUs (AMD EPYC), summing to 2.1 min.", "BoltzTraP2, band interpolation and Boltzmann transport (14 atoms, 20 bands, 130 irreducible k-points): 4 s on 4 vCPUs (AMD EPYC).", "BoltzTraP2, band interpolation and search for valleys (14 atoms, 20 bands, 130 irreducible k-points): 2 s on 4 vCPUs (AMD EPYC).", "Together these used 35 vCPU-minutes."]}}